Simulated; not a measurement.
{"formula": "Mg2ZrAg", "space_group": "P4/mmm", "property": "magnetic ground state among collinear orders", "method": {"name": "r²SCAN", "program": "dft", "known_error": "On metals with no moment on V to Ni or in an f shell in our tests, it told rightly whether a magnet has a net moment or is an antiferromagnet in 4 of 7, gave moments to 7 of 18 that have no magnetic order, and made weak magnets' moments several times too large. Its competing phases and elements may have used any of our builds. Put on one zero, their energies agreed within 0.13 meV per atom in nine of ten, but about one magnetic run in fifty ended in another state."}, "notes": ["The moments are spins alone, and a site's is that within a sphere whose radius is about 0.4 of its atom's shortest bond.", "r²SCAN can give a metal moments that are too large, or that the real one lacks, and can choose the wrong order."], "caution": "Some of these results are doubtful; see the notes after them.", "values": {"magnetic_order": "antiferromagnetic", "kind_of_order_is_decided_in_this_method": false, "net_moment_μB_per_formula_unit": 0.0, "site_moments_μB": {"Zr": [0.48, -0.48]}, "list_of_orders": [{"order": "parallel spins (0.6 μB on Zr)", "energy_meV_per_magnetic_atom": 0}, {"order": "the ground state's order (spins opposed in half of the Zr–Zr pairs at 3.12 Å and none at 8.35 Å)", "energy_meV_per_magnetic_atom": 1.3}, {"order": "spins opposed in none of the Zr–Zr pairs at 3.12 Å and all at 8.35 Å (0.6 μB on Zr)", "energy_meV_per_magnetic_atom": 2.2}, {"order": "spins opposed in 3/4 of the Zr–Zr pairs at 3.12 Å and none at 8.35 Å (0.3 μB on Zr)", "energy_meV_per_magnetic_atom": 22}]}, "structure": {"cell": {"a": 3.103, "c": 8.431}, "sites": [["Mg", "2g", 0, 0, 0.2792], ["Zr", "1c", 0.5, 0.5, 0], ["Ag", "1d", 0.5, 0.5, 0.5]], "relaxed_in": "r²SCAN", "starting_structure": "a calculated one from the Alexandria database"}, "ground_state": {"method": "r²SCAN", "program": "dft", "energy_above_hull_meV_per_atom": 51}, "notes_on_the_results": {"notes": ["By their coarse meshes of k-points, the list's energies can be several meV off.", "The magnetic order is undecided, since the lowest states are too close to rank with confidence. One of them has a net moment of 0.9 μB per formula unit, and the values are for another. Spins are opposed in half of the Zr–Zr pairs at 3.10 Å and in half at 4.39 Å. The spins form (110) layers 2.2 Å apart, two up and two down.", "This is the lowest state found from nine collinear starts. The list's distances and energies, per Zr, are from rougher runs with fewer k-points, on the structure relaxed from parallel spins. With the two compared states relaxed and with the full k-points, this state lies 2.8 meV per Zr below parallel spins. The list leaves out the state without moments, which lies at +33.", "In its magnetic order, a distortion shifts atoms by up to 0.03 Å, which is averaged out in the structure that is given."]}}